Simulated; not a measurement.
{"formula": "MgTa2O6", "space_group": "P4_2/mnm", "property": "point defect", "of": {"defect": "Mg on Ta's site"}, "method": {"name": "HSE06 supercell at one k-point, with the atoms held where r²SCAN left them after a search in PBEsol, and corrected for its size", "program": "VASP 6.6.1, with our DFT code for the band gap and the permittivities, and pydefect 0.10.1 for the correction", "known_error": "This sort of defect wasn't checked systematically, but donors' levels deeper than 0.1 eV were 0.3 eV from measured ones on average, and anion vacancies' 0.5 eV; it binds localised holes less deeply than our study in r²SCAN, by up to 2 eV in the widest gaps."}, "notes": ["Charges from −1 to −3 were calculated, in a supercell of 90 atoms whose images lie 10.3 Å apart. There, at one mean-value k-point, away from Γ, VASP relaxed eight defect structures with PBEsol, and then, with r²SCAN, the best at each charge that the defect held. A relaxation stops, often at its first step in the second functional, once it is predicted to gain under 4 meV more in the first or 8 meV in the second, and that gain is counted. One that runs out of steps may have up to 50 meV left. The size correction (after Kumagai and Oba) uses a static permittivity of 31 to 32 by axis.", "Only the nearest neighbours are listed, so longer bonds may be left out.", "In such a compound of Ta, HSE06's gap may be too wide as well as too narrow, and the levels' depths err with it.", "The remaining notes are on the crystal's structure and ground state.", "A real form can lie above another if it is made at high pressure or temperature. DFT can also misrank two forms, as r²SCAN puts rutile above anatase, and hcp Co above bcc.", "In a wide-gap oxide of Ti, V, Nb, Ta, Mo or W, the gap in r²SCAN is typically 0 to 15% below the measured edge of absorption, by our tests."], "caution": "Some of these results are doubtful; see the notes after them.", "values": {"host_band_gap_eV": 4.4, "stable_charges": null, "transition_levels": [{"charges": "0/-1", "above_valence_band_eV": null, "below_conduction_band_eV": null}, {"charges": "-1/-2", "above_valence_band_eV": null, "below_conduction_band_eV": null}, {"charges": "-2/-3", "above_valence_band_eV": 0.72, "below_conduction_band_eV": 3.68}]}, "structure": {"cell": {"a": 4.724, "c": 9.191}, "sites": [["Mg", "2a", 0, 0, 0], ["Ta", "4e", 0, 0, 0.3322], ["O", "4f", 0.3106, 0.3106, 0], ["O", "8j", 0.2977, 0.2977, 0.3244]], "relaxed_in": "r²SCAN", "starting_structure": "a measured one from the Crystallography Open Database"}, "ground_state": {"method": "r²SCAN", "program": "our DFT code", "energy_above_hull_meV_per_atom": 6, "magnetic_order": "none"}, "notes_on_the_results": {"notes": ["VASP then ran HSE06 on two of the defect's structures and on the perfect cell, with the atoms held. Those are the states that were stable in r²SCAN or might become so, and the hybrid hasn't tested any other charge. The valence-band top is the perfect cell's highest level, moved by r²SCAN's step from its k-point to the true top, and the gap of 4.4 eV is HSE06's by our DFT code. These values leave out spin–orbit coupling, which hardly changes the ground state's gap.", "As the Fermi level rises through the gap, the defect's charge seems to go from 0 to −1, then −2, then −3. (0/−1) isn't settled: at a charge of 0, a further hole may well be held like the one before it, but this method can't show by how much. (−1/−2) isn't settled: at a charge of −1, a further hole may well be held like the one before it, but this method can't show by how much. (−2/−3) lies 0.72 eV above the valence-band top and 3.68 eV below the conduction-band bottom. It isn't known whether the defect can turn positive.", "Counting from the valence-band top, the study from r²SCAN's energies, in the same gap, has (0/−1) not settled; (−1/−2) not settled; (−2/−3) at 0.95 eV. That study's energy at a charge of −2 isn't plain r²SCAN's, whose self-interaction tends to spread a carrier. The trapped hole's energy is taken from its orbital, as calculated in the same structure without that carrier. Not all of that study's levels are settled.", "At a charge of −3, it has 6 O at 2.04 to 2.11 Å, where Ta had 6 O at 1.99 Å. At a charge of −2, with one unpaired electron and 79% of the atoms' spin on one O, it has 6 O at 2.01 to 2.10 Å, where Ta had 6 O at 1.99 Å.", "With self-interaction taken out, the study in r²SCAN traps a hole 0.95 eV from the valence-band top, at a charge of −2. Methods can differ by half an eV or more on such a carrier, even on one structure.", "The remaining notes are on the crystal's structure and ground state.", "The crystal lies 6 meV per atom above another structure of this formula, one built by analogy with a form of CdTa₂O₆, in space group Pbcn."]}, "run_times": {"this_property": ["Our DFT code, r²SCAN single point (18 atoms, 75 k-points): 5 s on 4 vCPUs (Intel Xeon 6975P-C).", "Our DFT code, HSE06 single point with band energies (18 atoms, 32 k-points, bands at 1 k-point): 23 s on 16 vCPUs (AMD EPYC).", "Our DFT code, r²SCAN single point with band energies (18 atoms, 108 k-points, bands at 4 k-points): 11 s on 4 vCPUs (AMD EPYC).", "Our DFT code, r²SCAN DFPT Γ-point phonons, permittivity and Born charges with their ground state (18 atoms, 75 k-points, further k-points of its own for the field's response): 22 s on 16 vCPUs (AMD EPYC).", "pydefect, finite-size charge corrections, 20 runs: 2 to 4 s each on 4 vCPUs, summing to 52 s.", "Its runs, timed or not, include those on the perfect crystal, and the semilocal search for the defect's structures."]}}